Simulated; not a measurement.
{"formula": "Mg3Ag4", "space_group": "I4/mmm", "property": "Bader charges", "method": {"name": "r²SCAN, with Bader's analysis of the density", "program": "our DFT code", "known_error": "In our tests on over 100 crystals, our DFT code's and VASP's mean charges of an element differed by 0.01 e in the median, and by about 0.3 e at most, in perchlorates, where our DFT code's match a calculation with all the electrons."}, "notes": ["Sites are numbered by element in the order of the structure's list, and are given only where an element's atoms differ by 0.05 e or more.", "A Bader charge is not an oxidation state: in a salt it's usually smaller, and in an alloy it also counts how the atoms share the space.", "Our own script averages the atoms' charges, and gives any maximum of the density on a bond between two like atoms of a non-metal or metalloid to those atoms.", "Electrons between the atoms, as in an electride, count as an atom's unless the density has a maximum there."], "values": {"mean_charges_e": {"Mg": 1.45, "Ag": -1.09}, "charges_of_unlike_sites_e": {"Mg1": 1.56, "Mg2": 1.39, "Ag1": -1.38, "Ag2": -0.79}, "mean_basin_volumes_Å3": {"Mg": 7.4, "Ag": 26.4}}, "structure": {"cell": {"a": 3.398, "c": 22.128}, "sites": [["Mg", "2a", 0, 0, 0], ["Mg", "4e", 0, 0, 0.2943], ["Ag", "4e", 0, 0, 0.1407], ["Ag", "4e", 0, 0, 0.4309]], "relaxed_in": "r²SCAN", "starting_structure": "a calculated one from the Alexandria database"}, "ground_state": {"method": "r²SCAN", "program": "our DFT code", "energy_above_hull_meV_per_atom": 61, "magnetic_order": "none"}, "notes_on_the_results": {"notes": ["The remaining notes are on the crystal's structure and ground state.", "Another structure of this formula, one from Alexandria in space group I4/mmm too but with its atoms arranged differently, lies 52 meV per atom below the crystal."]}, "run_times": {"this_property": ["Our DFT code, r²SCAN single point with Bader charges (7 atoms, 675 k-points): 25 s on 4 vCPUs (Intel Xeon)."]}}